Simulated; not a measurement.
{"fragment": "AlF", "formula": "AlF", "face": "Rh(100)", "about": "Part of a network of reactions for the thermal atomic layer deposition of Rh on itself. The slab was cut from the crystal at rev-vdW-DF2's lattice (a = 3.811 Å), and is 7.6 Å thick, with its lowest 60% of atoms held. In rev-vdW-DF2 its surface energy is 14% above that of the lowest face that was tried, (111). In rev-vdW-DF2's tests of this slab with Cl, CO and an adatom, a finer k-mesh than the energies' moved an energy of adsorption by up to 0.01 eV (0.6%), a wider cell (where the site was the same) by 0.007 eV (0.4%), and more held layers by 0.02 eV (1.1%), where the percentages are of those energies' mean size.", "method": "Plane-wave PAW DFT. rev-vdW-DF2 made the structures and vibrations, from starts that learned potentials proposed, and r²SCAN+rVV10, optB88-vdW and RPBE are single points on those structures. optB88-vdW is close kin to rev-vdW-DF2, so their agreement shows little, and RPBE has no dispersion, so it binds large fragments too weakly. A star marks what is adsorbed. Each fragment is alone in its cell on a clean face, where a film that grows is crowded and rough. Energies are electronic, with no zero-point energy unless they say so. The slab is Rh80, with its lowest 48 atoms held, in a cell of 1.16 nm² by 25 Å, with a dipole correction. Its k-mesh is 2×2 shifted for structures and 3×3 for energies, which are extrapolated from a Gaussian smearing of 0.2 eV. Each energy had a search for lower electronic states. rev-vdW-DF2's also tested for a magnet, and the other methods have spin only where it found one. Free molecules and solids were relaxed in rev-vdW-DF2 too, in cells and meshes of their own, and each method has one cutoff for them and the slab. Atoms count as bonded within 1.22 times the sum of their covalent radii plus 0.1 Å, and hollows of different stacking aren't told apart. Wavenumbers are with the slab held still, so by the reduced mass the stretch of a bond to one of its atoms is too low, by up to about half where that atom is much the lighter.", "search": "The learned potential PET-MAD relaxed 40 starts, which were made by docking it at random sites. It then tried 16 changes to the lowest. Another learned potential relaxed 48 more starts. DFT relaxed 1 of the proposed structures.", "known_errors": ["Against 9 binding energies of H, O and small molecules on Ru, Rh and Ir, derived from measurements, the mean absolute error was 0.33 eV (29% of the mean size) in rev-vdW-DF2, 0.49 (43%) in r²SCAN+rVV10, 0.33 (29%) in optB88-vdW and 0.29 (25%) in RPBE. In rev-vdW-DF2, all of them were too strong. RPBE's error is mostly that of NH₃ and two alkanes, which it binds too weakly or not at all. In rev-vdW-DF2, 7 differences between them of over 0.2 eV (0.61 on average) were 25% off, and 100% had the right sign. So rev-vdW-DF2 missed our pass mark (0.2 eV and 25%, with differences under 50% off and 85% right in sign). Trends between faces are barely tested. No measured case had a halogen, a precursor or a large ligand, or was on Mo or a compound.", "In all 26 whole reactions that were checked against tabulated enthalpies (of metal halides, carbonyls and RuO₄), all four methods put the way from the gaseous precursor to the film too far uphill, by a mean 1.6 to 1.9 eV a molecule (47% to 57% of the mean size). Their spread doesn't show this error, and how it's shared among the steps is unknown.", "A random 75 early fragments were searched again, about three times as hard and from another seed. In rev-vdW-DF2 that found a state over 0.1 eV lower (3% of a mean formation energy) in 6 of them, by at most 0.8 eV. The larger ones among them had had about 50 to 65 starts on PET-MAD, where later ones have 112."], "adsorption_energy_eV": {"reaction": "AlF(g) → AlF*", "rev-vdW-DF2": -3.61, "r²SCAN+rVV10": -4.21, "optB88-vdW": -3.55, "RPBE": -3.21, "range": "1.00 eV, 27% of their mean size (0.66 eV without RPBE)", "signs": "agree"}, "formation_energy_eV": {"reaction": "Al(solid) + HF(g) → AlF* + 0.5 H2(g)", "rev-vdW-DF2": -3.56, "r²SCAN+rVV10": -3.75, "optB88-vdW": -3.7, "RPBE": -3.15, "range": "0.60 eV, 17% of their mean size (0.19 eV without RPBE)", "signs": "agree"}, "desorption": {"about": "Whole, by detailed balance with an ideal gas, assuming that every collision sticks with no barrier, on 15 sites a nm². It may react sooner. The adsorbate's atoms vibrate harmonically on a rigid slab, with imaginary modes and those under 50 cm⁻¹ raised to that, which understates the entropy of what is loosely bound.", "°C": [200, 300, 400], "rev-vdW-DF2_zero_point_change_on_adsorbing_eV": 0.05, "free_energy_of_adsorption_at_10_Pa_eV": {"rev-vdW-DF2": [-2.43, -2.19, -1.96], "r²SCAN+rVV10": [-3.03, -2.79, -2.56], "optB88-vdW": [-2.36, -2.13, -1.9], "RPBE": [-2.03, -1.79, -1.56]}, "log10_rate_constant_per_s": {"rev-vdW-DF2": [-21.8, -15.2, -10.7], "r²SCAN+rVV10": [-28.2, -20.5, -15.2], "optB88-vdW": [-21.1, -14.7, -10.2], "RPBE": [-17.5, -11.7, -7.7], "range": [10.7, 8.8, 7.5], "range_without_RPBE": [7.1, 5.8, 5.0]}}, "in_rev-vdW-DF2": {"bonded": "Al to 4 Rh", "bonds_to_the_slab_Å": {"Al1–Rh(s)": [2.55, 2.55, 2.55, 2.55]}, "own_bonds_Å": {"Al1–F2": 1.66}, "bader_charge_e": 1.12, "bader_charges_e": {"Al1": 1.99, "F2": -0.87}, "work_function_eV": {"clean": 5.37, "with_it": 5.87}, "d_band_centre_of_the_bonded_atoms_when_clean_eV": -1.69, "largest_move_of_a_slab_atom_Å": 0.02, "wavenumbers_cm-1": "85 85 182 183 220 814", "structure_Å": "Al1 0.00 0.00 1.70; F2 0.00 0.00 3.36; Rh(s) 1.35 -1.35 0.02; Rh(s) 1.35 1.35 0.02; Rh(s) -1.35 -1.35 0.02; Rh(s) -1.35 1.35 0.02"}, "run_times": ["a search for a fragment's poses with the learned potential PET-MAD (82 atoms): 111 s on 16 vCPUs (Intel Xeon).", "relaxations with a learned potential, and not DFT (82 atoms): 7 s on one shared H100.", "rev-vdW-DF2 relaxation of a slab, 2 runs (80 to 82 atoms): 67 to 110 s each on 16 vCPUs (AMD EPYC, Intel Xeon).", "rev-vdW-DF2 single point on a slab, with a search for lower electronic states, 3 runs (80 to 82 atoms): 36 to 509 s each on 16 vCPUs (AMD EPYC).", "r²SCAN+rVV10 single point on a slab, with a search for lower electronic states, 2 runs (80 to 82 atoms): 157 to 213 s each on 16 vCPUs (AMD EPYC).", "optB88-vdW single point on a slab, with a search for lower electronic states, 2 runs (80 to 82 atoms): 71 to 129 s each on 16 vCPUs (AMD EPYC, Intel Xeon).", "RPBE single point on a slab, with a search for lower electronic states, 2 runs (80 to 82 atoms): 63 to 153 s each on 16 vCPUs (AMD EPYC, Intel Xeon).", "rev-vdW-DF2 force constants of an adsorbate by finite differences in the DFT code (82 atoms): 215 s on 16 vCPUs (AMD EPYC)."]}